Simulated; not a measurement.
{"formula": "Cr2Mn21C6", "space_group": "P1", "property": "electric field gradients and quadrupole couplings", "method": {"name": "r²SCAN", "program": "dft", "known_error": "In our tests on 74 crystals, none a known magnet or with a U, 83 quadrupole couplings lay typically 10% from the measured ones, but small ones can be far off, and in four salts with nearly degenerate d orbitals Fe's Mössbauer splittings were mostly 1.6 to 3 times too large."}, "notes": ["The gradients are for atoms at rest. Vzz is the tensor's principal value of largest size. A coupling is the size of eQVzz/h, for the isotope's tabulated quadrupole moment Q (Stone, IAEA, INDC(NDS)-0833, 2021). A site's number counts its element's sites in the structure's order.", "The gradients are those of the magnetic state, whose order, uneven filling of the orbitals or slight distortion can give a site a gradient or an asymmetry that the structure's symmetry forbids. Where it makes a site's atoms differ, the largest is given. An NQR line leaves out the hyperfine field of that order, which would split it.", "The remaining notes are on the crystal's structure and ground state.", "r²SCAN puts the magnetic metals Cr, Fe and Co too low in energy beside many of their compounds, so one that has been made can seem unstable, most of all where that element is among its competing phases.", "A non-collinear magnetic order, of which none was calculated, may be lower.", "r²SCAN can give a metal moments that are too large, or that the real one lacks, and can choose the wrong order.", "r²SCAN's large moments on Mn made several metals' volumes over 5% too large in our tests."], "caution": "Some of these results are doubtful; see the notes after them.", "structure": {"cell": {"a": 7.511, "b": 7.534, "c": 7.598, "alpha": 60.44, "beta": 60.67, "gamma": 60.24}, "sites": [["Cr", "1a", 0, 0, 0], ["Cr", "1a", 0.4974, 0.504, 0.4845], ["Mn", "1a", 0.1019, 0.6344, 0.6253], ["Mn", "1a", 0.2383, 0.2558, 0.5799], ["Mn", "1a", 0.2419, 0.5941, 0.2366], ["Mn", "1a", 0.2419, 0.921, 0.5795], ["Mn", "1a", 0.2503, 0.2541, 0.2338], ["Mn", "1a", 0.2501, 0.5883, 0.8959], ["Mn", "1a", 0.2575, 0.9028, 0.2416], ["Mn", "1a", 0.2661, 0.2484, 0.8972], ["Mn", "1a", 0.3975, 0.8692, 0.8521], ["Mn", "1a", 0.5843, 0.2621, 0.8985], ["Mn", "1a", 0.584, 0.9166, 0.2485], ["Mn", "1a", 0.5887, 0.2605, 0.237], ["Mn", "1a", 0.6267, 0.6344, 0.6215], ["Mn", "1a", 0.6334, 0.1068, 0.6192], ["Mn", "1a", 0.6337, 0.6389, 0.0828], ["Mn", "1a", 0.8658, 0.8661, 0.3952], ["Mn", "1a", 0.8672, 0.3967, 0.8585], ["Mn", "1a", 0.871, 0.8727, 0.8568], ["Mn", "1a", 0.9076, 0.2478, 0.5811], ["Mn", "1a", 0.9076, 0.5938, 0.2325], ["Mn", "1a", 0.9148, 0.2456, 0.2417], ["C", "1a", 0.5228, 0.5326, 0.9629], ["C", "1a", 0.529, 0.9763, 0.5171], ["C", "1a", 0.5338, 0.9736, 0.9559], ["C", "1a", 0.9636, 0.5353, 0.52], ["C", "1a", 0.973, 0.5297, 0.9595], ["C", "1a", 0.9754, 0.9689, 0.5162]], "relaxed_in": "r²SCAN", "starting_structure": "a calculated one from the Alexandria database"}, "values": {"sites": {"Cr1": {"Vzz_1e21_V_per_m2": -0.61, "asymmetry": 0.35, "isotope": "53Cr", "quadrupole_coupling_size_MHz": 2.2, "highest_NQR_line_MHz": 1.12}, "Cr2": {"Vzz_1e21_V_per_m2": -0.56, "asymmetry": 0.54, "isotope": "53Cr", "quadrupole_coupling_size_MHz": 2.03, "highest_NQR_line_MHz": 1.06}, "Mn1": {"Vzz_1e21_V_per_m2": 3.35, "asymmetry": 0.19, "Vzz_axis": "at 73° to its shortest bond (to C)", "isotope": "55Mn", "quadrupole_coupling_size_MHz": 26.7, "highest_NQR_line_MHz": 7.95}, "Mn2": {"Vzz_1e21_V_per_m2": 1.48, "asymmetry": 0.47, "Vzz_axis": "at 65° to its shortest bond (to C)", "isotope": "55Mn", "quadrupole_coupling_size_MHz": 11.8, "highest_NQR_line_MHz": 3.41}, "Mn3": {"Vzz_1e21_V_per_m2": -1.68, "asymmetry": 0.54, "Vzz_axis": "towards a neighbouring C", "isotope": "55Mn", "quadrupole_coupling_size_MHz": 13.4, "highest_NQR_line_MHz": 3.83}, "Mn4": {"Vzz_1e21_V_per_m2": 1.42, "asymmetry": 0.96, "Vzz_axis": "towards a neighbouring C", "isotope": "55Mn", "quadrupole_coupling_size_MHz": 11.3, "highest_NQR_line_MHz": 3.01}, "Mn5": {"Vzz_1e21_V_per_m2": -1.56, "asymmetry": 0.42, "Vzz_axis": "at 34° to its shortest bond (to Mn)", "isotope": "55Mn", "quadrupole_coupling_size_MHz": 12.4, "highest_NQR_line_MHz": 3.6}, "Mn6": {"Vzz_1e21_V_per_m2": -1.63, "asymmetry": 0.95, "Vzz_axis": "at 90° to its shortest bond (to C)", "isotope": "55Mn", "quadrupole_coupling_size_MHz": 13.0, "highest_NQR_line_MHz": 3.46}, "Mn7": {"Vzz_1e21_V_per_m2": -2.39, "asymmetry": 0.25, "Vzz_axis": "towards a neighbouring C", "isotope": "55Mn", "quadrupole_coupling_size_MHz": 19.1, "highest_NQR_line_MHz": 5.65}, "Mn8": {"Vzz_1e21_V_per_m2": 2.16, "asymmetry": 0.53, "Vzz_axis": "at 71° to its shortest bond (to C)", "isotope": "55Mn", "quadrupole_coupling_size_MHz": 17.2, "highest_NQR_line_MHz": 4.92}, "Mn9": {"Vzz_1e21_V_per_m2": 2.85, "asymmetry": 0.33, "Vzz_axis": "at 70° to its shortest bond (to C)", "isotope": "55Mn", "quadrupole_coupling_size_MHz": 22.7, "highest_NQR_line_MHz": 6.67}, "Mn10": {"Vzz_1e21_V_per_m2": 2.99, "asymmetry": 0.32, "Vzz_axis": "at 71° to its shortest bond (to C)", "isotope": "55Mn", "quadrupole_coupling_size_MHz": 23.8, "highest_NQR_line_MHz": 7.02}, "Mn11": {"Vzz_1e21_V_per_m2": -1.29, "asymmetry": 0.65, "Vzz_axis": "towards a neighbouring C", "isotope": "55Mn", "quadrupole_coupling_size_MHz": 10.3, "highest_NQR_line_MHz": 2.88}, "Mn12": {"Vzz_1e21_V_per_m2": -2.18, "asymmetry": 0.78, "Vzz_axis": "towards a neighbouring C", "isotope": "55Mn", "quadrupole_coupling_size_MHz": 17.4, "highest_NQR_line_MHz": 4.78}, "Mn13": {"Vzz_1e21_V_per_m2": 3.47, "asymmetry": 0.16, "Vzz_axis": "at 70° to its shortest bond (to C)", "isotope": "55Mn", "quadrupole_coupling_size_MHz": 27.7, "highest_NQR_line_MHz": 8.28}, "Mn14": {"Vzz_1e21_V_per_m2": 3.56, "asymmetry": 0.26, "Vzz_axis": "at 72° to its shortest bond (to C)", "isotope": "55Mn", "quadrupole_coupling_size_MHz": 28.4, "highest_NQR_line_MHz": 8.41}, "Mn15": {"Vzz_1e21_V_per_m2": 3.4, "asymmetry": 0.22, "Vzz_axis": "at 66° to its shortest bond (to C)", "isotope": "55Mn", "quadrupole_coupling_size_MHz": 27.1, "highest_NQR_line_MHz": 8.05}, "Mn16": {"Vzz_1e21_V_per_m2": 3.52, "asymmetry": 0.16, "Vzz_axis": "at 66° to its shortest bond (to C)", "isotope": "55Mn", "quadrupole_coupling_size_MHz": 28.1, "highest_NQR_line_MHz": 8.38}, "Mn17": {"Vzz_1e21_V_per_m2": 3.22, "asymmetry": 0.26, "Vzz_axis": "at 74° to its shortest bond (to C)", "isotope": "55Mn", "quadrupole_coupling_size_MHz": 25.7, "highest_NQR_line_MHz": 7.61}, "Mn18": {"Vzz_1e21_V_per_m2": 3.14, "asymmetry": 0.2, "Vzz_axis": "at 75° to its shortest bond (to C)", "isotope": "55Mn", "quadrupole_coupling_size_MHz": 25.0, "highest_NQR_line_MHz": 7.45}, "Mn19": {"Vzz_1e21_V_per_m2": 1.98, "asymmetry": 0.56, "Vzz_axis": "at 53° to its shortest bond (to C)", "isotope": "55Mn", "quadrupole_coupling_size_MHz": 15.8, "highest_NQR_line_MHz": 4.49}, "Mn20": {"Vzz_1e21_V_per_m2": -1.39, "asymmetry": 0.48, "Vzz_axis": "towards a neighbouring C", "isotope": "55Mn", "quadrupole_coupling_size_MHz": 11.1, "highest_NQR_line_MHz": 3.2}, "Mn21": {"Vzz_1e21_V_per_m2": -2.0, "asymmetry": 0.35, "Vzz_axis": "towards a neighbouring C", "isotope": "55Mn", "quadrupole_coupling_size_MHz": 15.9, "highest_NQR_line_MHz": 4.67}, "C1": {"Vzz_1e21_V_per_m2": 0.68, "asymmetry": 0.28}, "C2": {"Vzz_1e21_V_per_m2": 0.33, "asymmetry": 0.73}, "C3": {"Vzz_1e21_V_per_m2": -0.49, "asymmetry": 0.9}, "C4": {"Vzz_1e21_V_per_m2": 0.51, "asymmetry": 0.79}, "C5": {"Vzz_1e21_V_per_m2": 0.43, "asymmetry": 0.5}, "C6": {"Vzz_1e21_V_per_m2": 0.71, "asymmetry": 0.52}}}, "ground_state": {"method": "r²SCAN", "program": "dft", "energy_above_hull_meV_per_atom": 90, "magnetic_order": "ferrimagnetic", "kind_of_order_is_decided_in_this_method": false}, "notes_on_the_results": {"notes": ["By Löwdin's projections, Mn13's d orbitals hold 5.71 electrons, and dxy + dx²−y² − (dxz + dyz)/2 − dz² is 0.00, with z along the axis of Vzz; Mn14's d orbitals hold 5.76 electrons, and dxy + dx²−y² − (dxz + dyz)/2 − dz² is +0.01, with z along the axis of Vzz; Mn16's d orbitals hold 5.89 electrons, and dxy + dx²−y² − (dxz + dyz)/2 − dz² is −0.01, with z along the axis of Vzz. These counts move charge from anions to cations, so they compare only between sites with like neighbours, and to about 0.03 electron. A positive imbalance makes Vzz more positive, but uneven p orbitals, which aren't counted, often outweigh it.", "At Cr1, Cr2, C1, C2, C3, C4, C5 and C6, a coarser mesh of k-points may change the gradient by up to a quarter, or by 0.04 × 10²¹ V/m² where it is small.", "Where the asymmetry is near 1, Vzz's sign and axis say little.", "The remaining notes are on the crystal's structure and ground state.", "The crystal's relaxation began in space group Fm-3m with 29 atoms in the primitive cell, and didn't keep that symmetry.", "The magnetic order is undecided, since the lowest states are too close to rank with confidence."]}, "run_times": {"this_property": ["r²SCAN single point with electric field gradients, 2 runs (29 atoms, spin-polarised): 6.2 min (6×6×6 k-mesh) and 19 min (7×7×7 k-mesh) on 16 vCPUs (AMD EPYC).", "r²SCAN single point (29 atoms, 7×7×7 k-mesh, spin-polarised): 20 min on 16 vCPUs (AMD EPYC).", "Together these used 12 vCPU-hours."]}}